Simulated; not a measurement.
{"formula": "C11H17N5O5", "space_group": "C2", "property": "Bader charges", "method": {"name": "r²SCAN+rVV10, with Bader's analysis of the density", "program": "our DFT code", "known_error": "In our tests on over 100 crystals, our DFT code's and VASP's mean charges of an element differed by 0.01 e in the median, and by about 0.3 e at most, in perchlorates, where our DFT code's match a calculation with all the electrons."}, "notes": ["Sites are numbered by element in the order of the structure's list, and are given only where an element's atoms differ by 0.05 e or more.", "A Bader charge is not an oxidation state: in a salt it's usually smaller, and in an alloy it also counts how the atoms share the space.", "Our own script averages the atoms' charges, and gives any maximum of the density on a bond between two like atoms of a non-metal or metalloid to those atoms.", "The remaining notes are on the crystal's structure and ground state.", "In a crystal of molecules, the gap in r²SCAN+rVV10 was typically 35 to 45% narrower than by G₀W₀ in our tests."], "caution": "The crystal's structure or ground state is in some doubt; see the notes after the results.", "values": {"mean_charges_e": {"C": 0.67, "H": 0.24, "O": -1.17, "N": -1.12}, "charges_of_unlike_sites_e": {"C1": 0.48, "C2": 0.56, "C3": 0.58, "C4": 1.19, "C5": 0.87, "C6": 0.42, "C7": 1.19, "C8": 0.52, "C9": 0.01, "C10": 0.44, "C11": 1.07, "H1": 0.51, "H2": 0.02, "H3": 0.02, "H4": 0.5, "H5": 0.59, "H6": 0.07, "H7": 0.06, "H8": 0.09, "H9": 0.61, "H10": 0.06, "H11": 0.64, "H12": 0.07, "H13": 0.03, "H14": 0.03, "H15": 0.14, "H16": 0.63, "H17": 0.03, "O1": -1.13, "O2": -1.17, "O3": -1.24, "O4": -1.1, "O5": -1.21, "N1": -1.34, "N2": -1.32, "N3": -0.71, "N4": -0.86, "N5": -1.34}, "mean_basin_volumes_Å3": {"C": 7.4, "H": 4.9, "O": 15.9, "N": 14.5}}, "structure": {"cell": {"a": 17.122, "b": 7.215, "c": 10.317, "beta": 93.63}, "sites": [["C", "4c", 0.0497, 0.0169, 0.3412], ["C", "4c", 0.0736, 0.9327, 0.7517], ["C", "4c", 0.1117, 0.8369, 0.8712], ["C", "4c", 0.114, 0.5285, 0.4243], ["C", "4c", 0.1211, 0.1124, 0.7515], ["C", "4c", 0.1227, 0, 0.9653], ["C", "4c", 0.1598, 0.5358, 0.6406], ["C", "4c", 0.1867, -0.0251, 0.0709], ["C", "4c", 0.1932, 0.5492, 0.3922], ["C", "4c", 0.2345, 0.5658, 0.2806], ["C", "4c", 0.249, 0.0675, 0.5035], ["H", "4c", -0.0016, 0.5139, 0.374], ["H", "4c", 0.0267, 0.1376, 0.3906], ["H", "4c", 0.052, 0.8989, 0.4081], ["H", "4c", 0.0594, 0.5149, 0.2416], ["H", "4c", 0.0769, 0.3657, 0.9931], ["H", "4c", 0.0674, 0.033, 0.0082], ["H", "4c", 0.0777, 0.8536, 0.6618], ["H", "4c", 0.087, 0.2258, 0.7062], ["H", "4c", 0.0853, 0.6371, -0.0102], ["H", "4c", 0.1084, 0.0492, 0.314], ["H", "4c", 0.1315, 0.3135, 0.1099], ["H", "4c", 0.1437, 0.5274, 0.741], ["H", "4c", 0.1703, 0.7892, 0.8481], ["H", "4c", 0.1686, 0.8633, 0.1349], ["H", "4c", 0.2172, 0.5603, 0.1785], ["H", "4c", 0.2178, 0.1117, 0.2336], ["H", "4c", 0.2412, 0.9318, 0.0287], ["O", "4c", -0.0045, 0.9725, 0.7749], ["O", "4c", 0.0647, 0.6904, 0.9083], ["O", "4c", 0.0929, 0.4082, 0.0795], ["O", "4c", 0.1438, 0.1528, 0.8816], ["O", "4c", 0.1982, 0.1421, 0.1423], ["N", "4c", 0.0532, 0.5194, 0.3386], ["N", "4c", 0.0999, 0.5218, 0.5516], ["N", "4c", 0.1779, 0.0944, 0.5462], ["N", "4c", 0.1906, 0.0926, 0.6766], ["N", "4c", 0.2349, 0.5599, 0.6237]], "relaxed_in": "r²SCAN+rVV10", "starting_structure": "a measured one from the Crystallography Open Database"}, "ground_state": {"method": "r²SCAN+rVV10", "program": "our DFT code", "energy_above_hull_meV_per_atom": 239, "magnetic_order": "none"}, "notes_on_the_results": {"notes": ["The remaining notes are on the crystal's structure and ground state.", "The crystal's relaxation moved far from the starting structure.", "Its volume ends 7% smaller than in the measured structure from which it began. The calculation leaves out thermal and zero-point expansion."]}, "run_times": {"this_property": ["Our DFT code, r²SCAN+rVV10 single point with Bader charges (76 atoms, 60 k-points): 59 s on 16 vCPUs (Intel Xeon)."]}}